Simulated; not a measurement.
{"formula": "PbCd2NpO6", "space_group": "R3", "property": "Bader charges", "method": {"name": "r²SCAN+U (U = 1 eV on Np), with Bader's analysis of the density", "program": "our DFT code", "known_error": "In our tests on over 100 crystals, our DFT code's and VASP's mean charges of an element differed by 0.01 e in the median, and by about 0.3 e at most, in perchlorates, where our DFT code's match a calculation with all the electrons."}, "notes": ["A Bader charge is not an oxidation state: in a salt it's usually smaller, and in an alloy it also counts how the atoms share the space.", "Our own script averages the atoms' charges, and gives any maximum of the density on a bond between two like atoms of a non-metal or metalloid to those atoms.", "The values leave out spin–orbit coupling.", "The remaining notes are on the crystal's structure and ground state.", "The ground state's moments on neptunium are the spins alone, without the orbital moments that spin–orbit coupling brings. The real moments on neptunium, and their order, may be quite different, or they may vanish.", "With spin–orbit coupling a gap in r²SCAN+U is usually too narrow, so it needn't be nearer the real one than the gap without.", "r²SCAN+U can choose the wrong magnetic order, or give one to a crystal that really has none."], "structure": {"cell": {"a": 5.794, "c": 15.598}, "sites": [["Pb", "3a", 0, 0, 0], ["Cd", "3a", 0, 0, 0.2118], ["Cd", "3a", 0, 0, 0.7261], ["Np", "3a", 0, 0, 0.5154], ["O", "9b", 0.0318, 0.3509, 0.1135], ["O", "9b", 0.0607, 0.678, 0.2667]], "relaxed_in": "r²SCAN+U (U = 1 eV on Np)", "starting_structure": "a calculated one from the Alexandria database"}, "values": {"mean_charges_e": {"Pb": 1.47, "Cd": 1.32, "Np": 2.8, "O": -1.15}, "mean_basin_volumes_Å3": {"Pb": 20.6, "Cd": 15.4, "Np": 14.2, "O": 14.2}}, "ground_state": {"method": "r²SCAN+U", "program": "our DFT code", "energy_above_hull_meV_per_atom": 56, "magnetic_order": "antiferromagnetic"}, "run_times": {"this_property": ["Our DFT code, r²SCAN+U single point with Bader charges (20 atoms, 200 k-points, spin-polarised): 3.0 min on 16 vCPUs (Intel Xeon)."]}}